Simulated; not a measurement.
{"formula": "Cu2GaAlO4", "space_group": "P-3m1", "property": "point defect", "of": {"defect": "Mg on Al's site"}, "method": {"name": "HSE06 supercell at one k-point, with the atoms held where r²SCAN left them after a search in PBEsol, and corrected for its size", "program": "VASP 6.6.1, with our DFT code for the band gap and the permittivities, and pydefect 0.10.1 for the correction"}, "notes": ["Charges from +1 to −1 were calculated, in a supercell of 96 atoms whose images lie 10.1 Å apart. There, at one mean-value k-point, away from Γ, VASP relaxed eight defect structures with PBEsol, and then, with r²SCAN, the best at each charge that the defect held. A relaxation stops, often at its first step in the second functional, once it is predicted to gain under 4 meV more in the first or 8 meV in the second, and that gain is counted. One that runs out of steps may have up to 50 meV left. The size correction (after Kumagai and Oba) uses a static permittivity of 6.8 to 10.7 by axis.", "Only the nearest neighbours are listed, so longer bonds may be left out.", "The remaining notes are on the crystal's structure and ground state.", "r²SCAN binds monovalent Cu in oxides too weakly against divalent Cu and the metal, by about 0.1 eV for each Cu atom in our test against measurement. So it makes Cu₂O unstable against CuO and Cu, though the real one is stable.", "r²SCAN puts Cu's and Ag's filled d levels too high, so such a compound's gap is typically 0.8 to 1.5 eV too narrow, and can close."], "caution": "Some of these results are doubtful; see the notes after them.", "structure": {"cell": {"a": 2.905, "c": 11.375}, "sites": [["Cu", "2d", "1/3", "2/3", 0.2534], ["Ga", "1a", 0, 0, 0], ["Al", "1b", 0, 0, 0.5], ["O", "2d", "1/3", "2/3", 0.0905], ["O", "2d", "1/3", "2/3", 0.4167]], "relaxed_in": "r²SCAN", "starting_structure": "a calculated one from the Open Quantum Materials Database"}, "values": {"host_band_gap_eV": 2.89, "stable_charges": [0, -1], "transition_levels": [{"charges": "0/-1", "above_valence_band_eV": null, "below_conduction_band_eV": null}]}, "ground_state": {"method": "r²SCAN", "program": "our DFT code", "energy_above_hull_meV_per_atom": 10, "magnetic_order": "none"}, "notes_on_the_results": {"notes": ["VASP then ran HSE06 on two of the defect's structures and on the perfect cell, with the atoms held. Those are the states that were stable in r²SCAN or might become so, and the hybrid hasn't tested any other charge. The valence-band top is the perfect cell's highest level, moved by r²SCAN's step from its k-point to the true top, and the gap of 2.9 eV is HSE06's by our DFT code.", "A carrier is widely spread in the hybrid. In so small a cell its exchange with itself and the size correction then make its level too deep, so that isn't settled. In our tests such acceptors came out 0.15 to 0.35 eV deeper than measured.", "As the Fermi level rises through the gap, the defect's charge goes from 0 to −1. (0/−1) isn't settled, and came out 0.43 eV above the valence-band top and 2.46 eV below the conduction-band bottom. No positive state was found to be stable in the gap.", "Counting from the valence-band top, the study from r²SCAN's energies, in the same gap, has (0/−1) not settled.", "At a charge of −1, it has 6 O at 2.04 Å, where Al had 6 O at 1.93 Å. At a charge of 0, with one unpaired electron and 66% of the atoms' spin on eight Cu, it has 6 O at 2.05 Å, where Al had 6 O at 1.93 Å.", "At a charge of 0 a carrier has a wide orbital, which in so small a cell gains up to 0.13 eV too much by exchange with itself, so it may be bound that much less. At a charge of 0 the structure wasn't relaxed in the hybrid, and may spread the hole too far in so polar a crystal, so its level may be deeper.", "HSE06 often makes so wide a gap too narrow, by a few tenths of an eV or, in the widest, by over 2 eV, so levels may lie further from one edge or both than is given, and one just inside the true gap may be missed."], "on_the_method": {"known_error": "Only two deep acceptors' levels were checked, which were 0.06 and 0.13 eV deeper than measured."}}, "run_times": {"this_property": ["Our DFT code, r²SCAN single point (8 atoms, 128 k-points): 5 s on 4 vCPUs (AMD EPYC).", "Our DFT code, HSE06 single point with band energies (8 atoms, 128 k-points, bands at 3 k-points): 24 s on 16 vCPUs (AMD EPYC).", "Our DFT code, r²SCAN single point with band energies (8 atoms, 300 k-points, bands at 4 k-points): 7 s on 4 vCPUs (AMD EPYC).", "Our DFT code, r²SCAN DFPT Γ-point phonons, permittivity and Born charges with their ground state (8 atoms, 225 k-points, further k-points of its own for the field's response): 20 s on 16 vCPUs (AMD EPYC).", "pydefect, finite-size charge corrections, 11 runs: 2 to 3 s each on 4 vCPUs (AMD EPYC), summing to 30 s.", "Its runs, timed or not, include those on the perfect crystal, and the semilocal search for the defect's structures."]}}